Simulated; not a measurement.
{"formula": "LaCuSe2", "space_group": "P2/m", "property": "orbital make-up of the electronic states", "method": {"name": "r²SCAN+rVV10, with Löwdin's projections of the states", "program": "our DFT code", "known_error": "In our tests on 61 crystals, our DFT code and VASP agreed within 0.05 eV on a centre and 1 point on a share nine times in ten, but another choice of orbitals often changes a share by 10 to 60% of itself, and typically moves a centre by 0.1 eV, or by 0.3 for an early metal's d and 0.7 for a metal's p."}, "notes": ["Our DFT code projects the states on free atoms' orbitals, made orthogonal by Löwdin's method, and our own script averages over energy, so counts and shares are approximate.", "A shell's centre is the mean energy of the middle 80% of its filled states, over all its element's atoms, and its marks are the means around their 10% and 90% points. Its count includes its share of the bonds, so a formally empty shell has one too.", "Energies are from the valence-band top, and states are counted down to −12 eV, or −17 for La 5d and Se 4p. A shell may have gaps between its marks, so its centre is a mean and needn't be a level. Weight in a distant band can pull a mark far out, and the centre too.", "The shares of the highest filled and the lowest empty state are means over any states that are degenerate with them. Those within 0.3 eV can differ, since a flatter band nearby can outweigh that state.", "The rest of the states lies in shells that aren't named, such as most elements' outer s, or in no orbital, as between the atoms. Most metals' empty p shells aren't projected on, so their neighbours' counts and shares take in part of that weight.", "The d shell of La is wide enough to take in part of the neighbours' states, so its weight in the filled states can be too high.", "The f shell of La is empty in the free atom, so its count is mixed in from other states, and its weight in the filled states depends much on the projection.", "r²SCAN puts the empty f levels of La too low, so their share of the lowest empty states can be too high.", "These states are calculated without spin–orbit coupling, which would split Se 4p.", "The remaining notes are on the crystal's structure and ground state.", "r²SCAN+rVV10 puts Cu's and Ag's filled d levels too high, so such a compound's gap is typically 0.6 to 1.1 eV too narrow, and can close."], "values": {"filled_shells": {"La 5d": {"electrons_per_atom": 1.9, "centre_eV": null, "lower_mark_eV": null, "upper_mark_eV": -0.8}, "La 4f": {"electrons_per_atom": 0.2, "centre_eV": -1.42, "lower_mark_eV": -3.5, "upper_mark_eV": -0.3}, "Cu 3d": {"electrons_per_atom": 9.7, "centre_eV": -1.81, "lower_mark_eV": -3.2, "upper_mark_eV": -0.7}, "Se 4p": {"electrons_per_atom": 4.7, "centre_eV": -2.63, "lower_mark_eV": -4.3, "upper_mark_eV": -0.7}}, "shares_within_0.3_eV_of_the_valence_band_top_percent": {"Se 4p": 49, "Cu 3d": 38, "La 4f": 6, "La 5d": 4, "the rest": 3}, "shares_within_0.3_eV_of_the_conduction_band_bottom_percent": {"La 5d": 66, "Se 4p": 13, "Cu 3d": 7, "La 4f": 4, "the rest": 11}, "shares_of_the_highest_filled_state_percent": {"Se 4p": 52, "Cu 3d": 38, "La 4f": 8, "the rest": 2}, "shares_of_the_lowest_empty_state_percent": {"La 5d": 80, "Se 4p": 8, "Cu 3d": 4, "the rest": 7}}, "structure": {"cell": {"a": 6.525, "b": 4.221, "c": 7.366, "beta": 90.73}, "sites": [["La", "1a", 0, 0, 0], ["La", "1f", 0, 0.5, 0.5], ["Cu", "2m", 0.3601, 0, 0.3358], ["Se", "2m", 0.2651, 0, 0.6644], ["Se", "2n", 0.2658, 0.5, 0.1744]], "relaxed_in": "r²SCAN+rVV10", "starting_structure": "a calculated one from the Alexandria database"}, "ground_state": {"method": "r²SCAN+rVV10", "program": "our DFT code", "energy_above_hull_meV_per_atom": 102, "magnetic_order": "none"}, "notes_on_the_results": {"notes": ["Part of La 5d lies far down, among the s bands, which pull its lower mark down to −10.9 eV, and can pull its centre too, which comes out at −3.19 eV, so neither is given as a value.", "The remaining notes are on the crystal's structure and ground state.", "The crystal lies 102 meV per atom above another structure of this formula, a measured one (COD 1532579) in space group P2_1/c."]}, "run_times": {"this_property": ["Our DFT code, r²SCAN+rVV10 single point with density of states (8 atoms, 96 k-points, 936-point k-mesh for the density of states): 43 s on 16 vCPUs (Intel Xeon)."]}}